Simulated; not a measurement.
{"material": "amorphous Si₈₈Zr₁₂ oxynitride with 72% N", "nominal_atomic_percent": {"N": 42.86, "O": 16.67, "Si": 35.62, "Zr": 4.86}, "how_its_cells_were_made": "The learned potential PET-MAD-S 1.6 cooled 6 melts of about 100 atoms (starting temperature 3600 to 4200 K) at 79 to 93 K/ps, with its pressure corrected to DFT's, to 45% of their starting temperature, and then to 300 K in a few ps. VASP, in r²SCAN+rVV10 without spin, then relaxed each glass's atoms and volume at 0 K. Springs kept the hot anions from pairing. So fast a quench leaves more disorder than a real glass has, and the composition may really crystallise or unmix.", "cells": 6, "density": {"method": "The volume that VASP's r²SCAN+rVV10 gave after the learned potential's quench.", "known_error": "It was 4% from the measured density (root mean square) in 45 oxide glasses and dense films.", "g_per_cm3": 3.26}, "thermal_conductivity": {"method": "Calculated by the harmonic theory of Allen and Feldman, in r²SCAN+rVV10 without spin, by our plane-wave PAW DFT code. That relaxed each cell's atoms again at its volume, to 0.003 eV/Å, and found its force constants by perturbation theory, at 500 eV and Γ. They were interpolated to 4×4×4 wavevectors, with the long-ranged forces of the Born charges. A mode's diffusivity sums its couplings to the others by the heat flux, and we gave that sum's delta function a Gaussian's standard deviation of 1.7 to 1.8 meV, which is four spacings of the lower half of the modes. The modes have Bose–Einstein statistics, and the structure is frozen at every temperature. Anharmonicity, the long free paths of sound waves, any electrons' heat and a film's interfaces are left out.", "known_error": "It usually reads low, and it failed its check on films. For about 55 bulk oxide glasses at room temperature, it gave a median 0.8 of the measured value, and 0.65 to 1.1 for eight in ten. About a quarter of those were measured as diffusivities, which we multiplied by our own heat capacities. For 19 oxide and nitride films the median was 0.8 too, but that range was 0.5 to 1.6, and it predicted the changes between one laboratory's films no better than assuming none. In–Zn and In–Ga–Zn oxides read 0.45 to 0.75, and no oxide of Hf or Zr could be checked. Other temperatures are nearly unchecked, and the cold values can be much lower still, as Si₃N₄'s was at 100 K.", "numerical_tests": "In tests on three to fourteen oxide cells each, other k-points, a higher cutoff or HSE06 moved the value at 300 K by under 2%. Twice the atoms moved Al₂O₃'s by 2%, and SiO₂'s by −1 ± 8%. VASP's force constants, with our own sum, agreed within 3% in two cells.", "cautions": ["Some of these results are doubtful; see the notes after them."], "at_300_k_w_per_m_k": 1.1, "its_standard_error_over_the_cells": 0.02, "by_cell_at_300_k_w_per_m_k": {"1": 1.06, "2": 1.1, "3": 1.08, "4": 1.04, "5": 1.18, "6": 1.11}, "thermal_diffusivity_at_300_k_mm2_per_s": 0.536, "by_temperature_w_per_m_k": {"100 K": 0.419, "150 K": 0.658, "200 K": 0.845, "250 K": 0.987, "300 K": 1.1, "400 K": 1.24, "500 K": 1.34, "600 K": 1.39}, "notes_on_the_results": {"cautions": ["In cells 2, 3, 5 and 6, halving or doubling the Gaussian changes the value at 100 K by 11 to 14%."]}}, "minimum_thermal_conductivity": {"method": "Cahill and Pohl's formula, for comparison, with the speeds of sound from Voigt's averages of VASP's r²SCAN+rVV10 elastic constants. For those a learned potential proposed how the ions follow a strain.", "known_error": "For about 75 oxides and nitrides, the value at 300 K was a median 1.0 times the measured one, and 0.7 to 1.6 for eight in ten. Such cells' Young's moduli average about a fifth under the measured ones, so the speeds are probably a tenth low.", "longitudinal_and_transverse_speeds_km_per_s": [8.38, 4.75], "at_300_k_w_per_m_k": 1.4, "at_high_temperature_w_per_m_k": 1.9}, "thermodynamics": {"method": "Our harmonic sums over the same r²SCAN+rVV10 modes of our DFT code, at constant volume.", "known_error": "They weren't checked against measurements. They leave out anharmonicity, expansion, the glass transition and the configurational entropy.", "heat_capacity_j_per_g_k": {"100 K": 0.173, "150 K": 0.308, "200 K": 0.431, "250 K": 0.537, "300 K": 0.626, "400 K": 0.76, "500 K": 0.847, "600 K": 0.905}, "vibrational_entropy_at_300_k_j_per_k_and_mole_of_atoms": 11.6, "zero_point_energy_mev_per_atom": 105.0}, "vibrations": {"method": "Our sums over the same harmonic r²SCAN+rVV10 modes and Allen–Feldman diffusivities of our DFT code, with the cells pooled. A participation ratio is 1 where all atoms share a mode's energy equally.", "known_error": "They weren't checked against measurements. In four cells of various glasses, VASP's wavenumbers agreed within about 5 cm⁻¹ (root mean square). So small a cell describes the lowest band poorly, and overstates a localised mode's participation ratio.", "columns": ["per cent of the modes", "their mean diffusivity in mm²/s", "per cent of the conductivity at 300 K", "their mean participation ratio at Γ", "per cent of the infrared intensity at Γ, by the Born charges of every cell"], "by_wavenumber_per_cm": {"0 to 100": [2.0, 1.428, 9.0, 0.11, 0.1], "100 to 200": [9.4, 0.728, 21.0, 0.32, 1.1], "200 to 300": [12.1, 0.619, 21.4, 0.45, 1.8], "300 to 400": [13.1, 0.561, 18.8, 0.49, 3.6], "400 to 500": [11.6, 0.483, 12.5, 0.46, 7.5], "500 to 600": [9.1, 0.402, 6.8, 0.4, 7.0], "600 to 700": [8.3, 0.315, 4.0, 0.36, 9.2], "700 to 800": [8.4, 0.233, 2.4, 0.28, 14.9], "800 to 900": [8.0, 0.231, 1.7, 0.24, 21.0], "900 to 1000": [7.6, 0.241, 1.3, 0.2, 16.3], "1000 to 1100": [6.0, 0.248, 0.8, 0.16, 11.3], "1100 to 1200": [3.5, 0.205, 0.3, 0.09, 4.8], "1200 to 1300": [0.8, 0.05, 0.0, 0.03, 1.0], "1300 to 1400": [0.1, 0.132, 0.0, 0.02, 0.5]}}, "dielectric_response": {"method": "Perturbation theory in r²SCAN+rVV10 by our DFT code, on a shifted 2×2×2 mesh, with the ions' part from the harmonic modes at Γ. One soft mode can dominate that part in a cell, so these are medians over every cell.", "known_error": "These weren't themselves checked against measurements. In 356 oxide cells both constants were a median 2% above those of a method in VASP, whose static constant erred by about 25% against measured oxides. That one was 1.6 to 1.8 times too high for five of nine films with much La or Zr, and only 0.4 to 0.6 of the four highest measured constants, those of Nb₂O₅, SrTa₂O₆, LaLuO₃ and a bismuth borate.", "electronic_dielectric_constant": 4.03, "static_dielectric_constant": 9.37, "mean_born_charges_e": {"N": -2.46, "O": -2.09, "Si": 3.32, "Zr": 4.52}}, "run_times": ["r²SCAN+rVV10 relaxation, perturbation theory with a field and Allen–Feldman sums in our DFT code, 6 runs (99 to 101 atoms): 352 to 441 s each on 16 vCPUs (AMD EPYC)."]}